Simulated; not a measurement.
{"formula": "SrMgSbF", "space_group": "P4/nmm", "property": "point defect", "of": {"defect": "Sb vacancy"}, "method": {"name": "r²SCAN supercell at one k-point, searched from several starting structures in PBEsol, corrected for its size, and set against HSE06's band edges", "program": "VASP 6.6.1, with our DFT code for the band edges and the permittivity, and pydefect 0.10.1 for the correction", "known_error": "Seven anion vacancies' levels were 0.6 eV from measured ones on average; formation energies were 0.5 eV off for Schottky and Frenkel pairs, nearly all in halides, and a like calculation of neutral oxygen vacancies was 0.8 eV off."}, "notes": ["Charges from +3 to −3 were calculated, in a supercell of 48 atoms whose images lie 10.0 Å apart. There, at one mean-value k-point, away from Γ, VASP relaxed 18 defect structures with PBEsol, and then, with r²SCAN, the best at each charge that the defect held. A relaxation stops, often at its first step in the second functional, once it is predicted to gain under 4 meV more in the first or 8 meV in the second, and that gain is counted. One that runs out of steps may have up to 50 meV left. The size correction (after Kumagai and Oba) uses a static permittivity of 14.8 to 15.7 by axis.", "The remaining notes are on the crystal's structure and ground state.", "The gap in r²SCAN is typically 20 to 30% too narrow, by our tests.", "With spin–orbit coupling a gap in r²SCAN is usually too narrow, so it needn't be nearer the real one than the gap without."], "caution": "Some of these results are doubtful; see the notes after them.", "structure": {"origin_choice": 2, "cell": {"a": 4.467, "c": 9.442}, "sites": [["Sr", "2c", 0.25, 0.25, 0.3725], ["Mg", "2a", 0.75, 0.25, 0], ["Sb", "2c", 0.25, 0.25, 0.8121], ["F", "2b", 0.75, 0.25, 0.5]], "relaxed_in": "r²SCAN", "starting_structure": "a calculated one from the Alexandria database"}, "values": {"host_band_gap_eV": 1.69, "stable_charges": [2, 1, 0], "transition_levels": [{"charges": "+2/+1", "above_valence_band_eV": 0.21, "below_conduction_band_eV": 1.48}, {"charges": "+1/0", "above_valence_band_eV": 1.46, "below_conduction_band_eV": 0.23}], "formation_energy_with_fermi_level_at_valence_band_top_eV": {"+2": -0.05, "+1": 0.16, "0": 1.62, "-1": 3.42, "-2": 5.68}, "formation_energy_with_fermi_level_in_mid_gap_eV": 1.01, "growth_for_these_energies": {"favours_the_defect": "most", "chemical_potentials_from_elements_at_0_K_eV": {"Sb": -1.89}, "in_equilibrium_with": ["the phases into which the crystal would decompose, in its place", "elemental Mg", "solid SrMg₂Sb₂ from the Materials Project", "solid Sr₂MgSb₂ from OQMD"]}, "opposite_growth": {"chemical_potentials_from_elements_at_0_K_eV": {"Sb": -0.04}, "in_equilibrium_with": ["the phases into which the crystal would decompose, in its place", "solid SrF₂ from the Materials Project", "solid SrMg₂Sb₂ from the Materials Project", "solid MgF₂ from the Materials Project", "solid Sr₂Sb₃ from the Materials Project"], "adds_to_formation_energy_eV": 1.85}, "unpaired_electrons": {"+2": 1, "+1": 0, "0": 1}, "capture_of_a_carrier": {"charge_before": 0, "captures": "hole", "zero_phonon_line_eV": 1.46, "relaxation_energy_eV": 0.37, "mean_phonon_energy_meV": 25, "huang_rhys_factor": 14.8, "classical_barrier_to_nonradiative_capture_eV": 0.79, "emission_peak_if_radiative_eV": 1.09, "emission_width_at_300_K_eV": 0.34}}, "ground_state": {"method": "r²SCAN", "program": "our DFT code", "energy_above_hull_meV_per_atom": 24, "magnetic_order": "none"}, "notes_on_the_results": {"notes": ["Aligned by the mean electrostatic potential, HSE06's valence-band top lies 0.20 eV below r²SCAN's, and its conduction-band bottom 0.03 eV below r²SCAN's, whose gap is 1.52 eV with the supercell's settings. These values leave out spin–orbit coupling, which narrows the ground state's gap by 0.17 eV. Unless it is said below, a deep level stays put while those edges move, so its depth changes by that edge's shift.", "No negative state was found to be stable in the gap (though the crossing (0/−1) lies only 0.12 eV inside the conduction band).", "At a charge of +2, with one unpaired electron, its 4 nearest Mg (at first 2.85 Å away) move about 0.15 Å outwards. At a charge of +1, its 4 nearest Mg (at first 2.85 Å away) move by under 0.05 Å on average. At a charge of 0, with one unpaired electron and 53% of the atoms' spin on two Mg and two Sb, its 4 nearest Mg (at first 2.85 Å away) move about 0.15 Å inwards.", "These energies put the crystal 24 meV per atom above its competing phases of other formulas, which is within the functional's error, so it is taken as level with them, which narrows the chemical potentials' range or fixes them.", "At a charge of 0 the defect can capture a hole from the valence-band top, which frees 1.46 eV. The atoms then move, by 2.6 amu^½ Å in mass-weighted distance, and give 0.37 eV to phonons, so the emission peaks at 1.09 eV. Of that relaxation, 0.17 eV is the correction for the cell's size, mostly for the ions' polarisation beyond it. The motion and its forces are only those within the cell. By the forces that set off that motion, the phonons' mean energy is 25 meV, and so the Huang–Rhys factor is 15. That makes the band 0.23 eV wide at half its height in the cold, and 0.34 eV at 300 K. The two states' parabolas cross 0.79 eV up, which is the classical barrier to capture without light. Any error in HSE06's gap passes into these energies. Stiff modes rule the phonons' mean energy, so the Huang–Rhys factor is a lower bound. In our tests in GaN, this method's emission peaks were 0.15 to 0.9 eV too low.", "That near the valence-band top, and at so high a charge, (+2/+1) may not lie in the gap at all, given the error of the correction for the cell's size.", "These numbers aren't settled, and are only for information. With the Fermi level at the valence-band top, the formation energy came out at 0.23 eV at a charge of +3.", "With the Fermi level at the valence-band top, the formation energy is 8.19 eV at a charge of −3. By these runs that charge is never stable, and in a larger cell the defect may not keep it.", "F₂ is taken as no richer than at 1000 K and 1 bar, and all else is at 0 K. With the Fermi level less than 0.02 eV above the valence-band top its energy is below zero, so it would form until it had pushed the Fermi level back."]}, "run_times": {"this_property": ["Our DFT code, HSE06 single point with band energies (8 atoms, 75 k-points, bands at 3 k-points): 37 s on 16 vCPUs (AMD EPYC).", "Our DFT code, r²SCAN single point with band energies (8 atoms, 147 k-points, bands at 4 k-points): 7 s on 4 vCPUs (AMD EPYC).", "Our DFT code, r²SCAN DFPT Γ-point phonons, permittivity and Born charges with their ground state (8 atoms, 72 k-points, 200-point k-mesh for the density and further k-points of its own for the field's response): 53 s on 16 vCPUs (AMD EPYC).", "pydefect, finite-size charge corrections, 24 runs: 1 to 3 s each on 4 vCPUs, summing to 46 s.", "Its runs, timed or not, include those on the perfect crystal, and any on an element, but not those behind its hull of competing phases."]}}